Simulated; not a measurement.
{"material": "amorphous SiO₂/largely crystalline HfO₂ with an oxide layer of 75% Gd and 25% Zr", "family": "dipole layers between amorphous silica and largely crystalline hafnia", "design": {"dopant": "Zr", "codopant": "Gd", "share": 75}, "added_cations_1e14_per_cm2": {"Gd": 5.44, "Zr": 1.81}, "method": "Learned potentials made this structure. NEP89 quenched the two films, and PET-MAD relaxed them, and then, with every mass set to 25 u, melted the middle of the stack at 5000 K, held it at 3200 K for 4.5 ps, cooled it to 1400 K in 9 ps and then to 100 K, and relaxed it. r²SCAN in VASP at 420 eV (PAW, Γ point, dipole correction) then relaxed it for up to 12 steps, towards 0.12 eV/Å. Atoms tagged 0 stayed where the potentials put them, and those tagged 2 moved as one body. A threshold shift is the vacuum step of a blank, which is the same stack with a layer of HfO₂, less this stack's. The learned potential is poor for open 4f shells, so it melted Y in place of Gd, and only the DFT relaxation tells the two apart. There Gd is trivalent, with its 4f electrons held in the core, so their levels are left out of the gap. Our DFT code has no PAW file of Eu, Gd or Yb with 4f in the core, so VASP calculated these cells. The undoped ones are our DFT code's.", "check_against_measurements": "This method missed its check: for six elements, differences between mean shifts were 0.32 V off, where 0.25 was allowed and predicting no change gives 0.44. That supports a large change's direction, and not its size. The other quantities are unchecked. Measured with Gd alone, in other stacks: about −0.35 V from a cap of unknown dose, though +0.11 V without the gate's silicon overlayer (Caraveo-Frescas et al., Applied Physics Letters, 2012). No measured shift was compared for Zr.", "limits": "There is no silicon channel, gate metal or fixed charge, and the layer was put at the interface by hand. The potentials have no explicit long-range electrostatics. PET-MAD's energies favour large dipoles more than r²SCAN's do, so it probably exaggerates differences between layers. The slab's free faces can set its gap. The melt's height is fixed by an assumed volume for each oxide, which the added thickness mostly repeats.", "note": "This is one small glass. Its step scatters from glass to glass by 0.6 to 1.2 V, depending on the layer, so only the mean of many is a prediction. A state's shares are of its weight inside VASP's PAW spheres, and another division would give other shares.", "zero_of_the_shifts": "The blank only adds HfO₂ to HfO₂, which should shift nothing, yet its vacuum step lies 0.26 ± 0.05 V from that of the stack with no layer, for an unknown cause. So the zero of these shifts is unsure by about that much, and those from the blank were mostly more negative than the measured ones. This layer's mean shift is negative from the blank and positive from the stack with no layer, so the calculation doesn't show which way it moves a threshold.", "threshold_shift_of_all_cells_V": {"mean": -0.244, "standard_error": 0.07, "cells": 128, "mean_from_the_stack_with_no_layer": 0.021}, "r2SCAN": {"vacuum_step_hafnia_less_silica_eV": -1.73, "slab_gap_eV": 4.418, "highest_filled_state_shares": {"O": 0.92, "Si": 0.0, "Hf": 0.07, "Gd": 0.01, "Zr": 0.0}, "lowest_empty_state_shares": {"O": 0.15, "Si": 0.0, "Hf": 0.84, "Gd": 0.01, "Zr": 0.01}, "threshold_shift_V": -0.214, "largest_force_left_eV_per_angstrom": 0.236, "dopants": {"Gd": {"effective_coordination_number": 5.61, "oxygen_bond_angstrom": 2.313, "share_of_its_oxygens_on_Si": 0.54, "share_of_its_oxygens_on_Hf": 0.5}, "Zr": {"effective_coordination_number": 5.27, "oxygen_bond_angstrom": 2.078, "share_of_its_oxygens_on_Si": 0.64, "share_of_its_oxygens_on_Hf": 0.36}}, "Si_O_Si_bridges": 36, "oxygens_on_one_Si": 24, "O_O_bonds": 0}, "structure_from_the_learned_potentials": {"cell_angstrom": [10.5, 10.5, 29.0], "elements": "O O O O O Si Si O Si Si Si Si O O O O O O Si O O O Si O Si Si O Si Si O O O O O O Si O O O O Si O O O O Si Si Si O O O Si Si Si O O O O O O O Si O O O Si O O Si Si O O Hf Hf O Hf Hf O Hf O O O O O Hf O O O O Hf O O Hf Hf Hf Hf Hf O Hf O O Hf Hf O O O O O O O O Hf O O Hf O Hf O O O O O Hf O O Hf O O O O O Hf O O O O Hf O Hf O O O Hf O O O O Gd O O O Gd O O O Gd Gd Zr O O Gd O O Gd Zr", "tags": "111000101010110100111100010011000101110011101011010100111101110001110000212121122211121111122121111122212111222222222221211111122122211121121222111111111111111111111", "positions_angstrom": [[7.124, 0.683, 9.376], [1.294, 7.752, 9.666], [0.017, 9.607, 14.518], [3.056, 2.138, 5.129], [9.836, 2.84, 7.422], [6.588, 8.017, 8.378], [9.543, 8.323, 14.49], [6.633, 6.939, 7.174], [2.768, 8.226, 9.187], [5.746, 5.693, 6.686], [6.729, 4.51, 15.08], [9.728, 3.36, 5.867], [9.3, 10.344, 10.406], [2.883, 9.912, 15.94], [7.892, 8.933, 8.224], [1.191, 0.195, 11.63], [4.562, 0.267, 6.296], [6.863, 2.815, 7.362], [9.026, 6.378, 12.071], [5.415, 0.507, 16.398], [4.162, 1.167, 14.509], [6.506, 7.255, 9.755], [1.737, 2.535, 5.963], [1.404, 1.349, 7.039], [3.181, 6.99, 6.542], [0.661, 6.248, 9.87], [0.522, 5.616, 8.371], [4.098, 9.515, 7.163], [10.486, 0.656, 15.021], [3.664, 9.687, 12.842], [2.936, 9.624, 8.314], [5.341, 8.984, 8.052], [10.031, 4.957, 5.992], [9.943, 2.177, 11.824], [1.696, 6.51, 6.141], [10.473, 0.913, 10.883], [3.667, 8.415, 10.502], [5.79, 8.412, 11.951], [3.284, 7.019, 8.177], [5.412, 4.876, 8.048], [4.382, 10.242, 15.358], [0.528, 1.662, 9.535], [10.193, 7.155, 15.426], [1.871, 3.975, 6.731], [5.735, 4.025, 16.255], [6.883, 3.196, 5.767], [2.296, 4.529, 15.127], [6.1, 6.951, 11.283], [3.531, 8.483, 6.04], [0.738, 4.314, 14.636], [0.426, 2.668, 5.007], [4.517, 9.321, 11.532], [5.512, 3.273, 8.162], [0.095, 1.511, 7.994], [9.692, 6.449, 10.599], [9.502, 7.63, 13.0], [1.459, 5.26, 10.86], [9.387, 4.95, 12.879], [6.562, 4.777, 5.638], [5.044, 8.739, 15.343], [6.652, 1.953, 11.8], [8.431, 10.283, 8.996], [9.449, 0.382, 7.896], [4.343, 6.039, 5.962], [8.344, 2.953, 5.159], [6.084, 1.336, 10.432], [5.454, 2.704, 9.696], [7.432, 6.362, 11.989], [0.892, 5.282, 6.832], [4.426, 1.811, 5.92], [4.299, 2.592, 7.343], [5.72, 2.302, 5.072], [7.401, 1.709, 23.563], [0.291, 8.165, 19.79], [2.148, 0.566, 23.982], [0.409, 2.646, 19.935], [3.9, 1.716, 23.563], [5.706, 9.431, 20.285], [2.052, 5.014, 18.364], [2.145, 5.819, 23.99], [0.397, 2.969, 21.984], [9.148, 8.259, 23.932], [5.705, 6.891, 19.869], [0.787, 3.448, 18.184], [3.859, 2.724, 19.871], [5.652, 0.566, 23.986], [2.854, 2.576, 12.072], [2.207, 4.137, 20.298], [2.142, 9.052, 20.365], [7.322, 2.717, 19.828], [0.96, 8.788, 18.038], [0.395, 5.495, 22.176], [3.895, 6.969, 23.56], [3.985, 8.155, 19.909], [9.148, 9.627, 22.454], [9.085, 5.46, 18.807], [7.441, 8.171, 19.757], [9.162, 9.393, 20.229], [2.542, 0.849, 12.949], [9.21, 4.137, 20.351], [9.145, 5.817, 23.993], [0.397, 1.712, 23.563], [5.649, 9.63, 22.458], [5.147, 6.668, 16.949], [5.647, 5.822, 23.99], [3.212, 6.699, 18.779], [0.54, 6.216, 18.921], [5.569, 4.111, 20.306], [7.4, 0.244, 22.165], [5.647, 3.008, 23.938], [9.149, 3.004, 23.946], [2.147, 9.633, 22.454], [2.144, 8.26, 23.926], [0.397, 8.221, 21.973], [7.398, 6.966, 23.562], [0.397, 0.248, 22.168], [9.147, 4.376, 22.471], [7.407, 2.967, 21.984], [5.644, 8.262, 23.932], [7.576, 6.74, 18.04], [3.898, 8.221, 21.974], [2.044, 1.494, 19.831], [4.514, 2.436, 16.377], [3.995, 4.076, 18.26], [9.523, 4.676, 16.976], [5.651, 0.22, 18.496], [9.017, 6.951, 20.13], [7.402, 8.216, 21.976], [3.897, 5.494, 22.177], [6.946, 9.19, 17.968], [3.901, 0.247, 22.17], [5.648, 4.382, 22.468], [2.15, 3.007, 23.938], [8.088, 8.662, 15.09], [7.006, 1.698, 17.994], [7.361, 4.243, 18.512], [0.396, 6.968, 23.56], [9.035, 1.342, 14.756], [5.657, 5.413, 18.503], [9.146, 0.561, 23.984], [3.992, 9.318, 18.266], [7.4, 5.493, 22.176], [2.145, 4.38, 22.467], [3.9, 2.969, 21.981], [7.352, 6.011, 15.236], [2.295, 5.678, 16.313], [2.809, 3.179, 15.848], [4.557, 4.023, 12.238], [5.592, 1.566, 20.088], [3.939, 1.53, 18.092], [3.04, 4.79, 13.719], [1.038, 3.866, 12.367], [0.191, 0.892, 16.632], [4.94, 0.233, 10.792], [6.2, 4.014, 13.646], [3.226, 7.758, 16.687], [8.192, 2.632, 13.11], [9.54, 5.327, 15.159], [4.953, 5.862, 11.393], [9.202, 1.853, 19.271], [8.941, 2.307, 16.98], [1.144, 1.426, 14.195], [8.117, 3.618, 15.166], [1.949, 0.152, 17.928], [6.741, 7.864, 16.336]]}, "structure_after_r2SCAN": {"cell_angstrom": [10.5, 10.5, 29.0], "elements": "O O O O O Si Si O Si Si Si Si O O O O O O Si O O O Si O Si Si O Si Si O O O O O O Si O O O O Si O O O O Si Si Si O O O Si Si Si O O O O O O O Si O O O Si O O Si Si O O Hf Hf O Hf Hf O Hf O O O O O Hf O O O O Hf O O Hf Hf Hf Hf Hf O Hf O O Hf Hf O O O O O O O O Hf O O Hf O Hf O O O O O Hf O O Hf O O O O O Hf O O O O Hf O Hf O O O Hf O O O O Gd O O O Gd O O O Gd Gd Zr O O Gd O O Gd Zr", "tags": "111000101010110100111100010011000101110011101011010100111101110001110000212121122211121111122121111122212111222222222221211111122122211121121222111111111111111111111", "positions_angstrom": [[7.192, 0.667, 9.427], [1.311, 7.753, 9.681], [0.19, 9.522, 14.324], [3.056, 2.138, 5.129], [9.836, 2.84, 7.422], [6.588, 8.017, 8.378], [9.712, 8.242, 14.433], [6.633, 6.939, 7.174], [2.78, 8.224, 9.189], [5.746, 5.693, 6.686], [6.927, 4.43, 15.034], [9.728, 3.36, 5.867], [9.386, 10.254, 10.386], [3.076, 9.82, 15.799], [7.892, 8.933, 8.224], [1.328, 0.086, 11.548], [4.562, 0.267, 6.296], [6.863, 2.815, 7.362], [9.082, 6.249, 12.029], [5.608, 0.404, 16.257], [4.341, 1.087, 14.381], [6.571, 7.232, 9.743], [1.737, 2.535, 5.963], [1.404, 1.349, 7.039], [3.181, 6.99, 6.542], [0.701, 6.237, 9.859], [0.522, 5.616, 8.371], [4.098, 9.515, 7.163], [10.655, 0.545, 14.909], [3.753, 9.543, 12.866], [2.936, 9.624, 8.314], [5.341, 8.984, 8.052], [10.031, 4.957, 5.992], [10.058, 2.05, 11.809], [1.696, 6.51, 6.141], [10.577, 0.808, 10.855], [3.723, 8.368, 10.478], [5.847, 8.271, 11.956], [3.284, 7.019, 8.177], [5.412, 4.876, 8.048], [4.573, 10.135, 15.204], [0.57, 1.623, 9.522], [10.411, 7.111, 15.378], [1.871, 3.975, 6.731], [5.945, 3.914, 16.215], [6.883, 3.196, 5.767], [2.459, 4.353, 15.034], [6.164, 6.829, 11.248], [3.531, 8.483, 6.04], [0.894, 4.195, 14.537], [0.426, 2.668, 5.007], [4.596, 9.204, 11.54], [5.512, 3.273, 8.162], [0.095, 1.511, 7.994], [9.723, 6.389, 10.56], [9.575, 7.462, 12.993], [1.535, 5.252, 10.815], [9.487, 4.821, 12.796], [6.562, 4.777, 5.638], [5.241, 8.627, 15.216], [6.616, 1.999, 11.778], [8.473, 10.246, 9.005], [9.449, 0.382, 7.896], [4.343, 6.039, 5.962], [8.344, 2.953, 5.159], [6.101, 1.291, 10.429], [5.445, 2.643, 9.677], [7.488, 6.224, 11.951], [0.892, 5.282, 6.832], [4.426, 1.811, 5.92], [4.299, 2.592, 7.343], [5.72, 2.302, 5.072], [7.636, 1.52, 23.402], [0.521, 7.996, 19.648], [2.383, 0.376, 23.821], [0.627, 2.505, 19.798], [4.135, 1.527, 23.401], [5.932, 9.269, 20.145], [2.264, 4.869, 18.248], [2.38, 5.63, 23.829], [0.632, 2.78, 21.823], [9.383, 8.07, 23.771], [5.914, 6.737, 19.699], [0.949, 3.315, 18.04], [4.087, 2.568, 19.73], [5.888, 0.376, 23.825], [2.994, 2.428, 11.955], [2.427, 3.98, 20.151], [2.37, 8.907, 20.217], [7.543, 2.542, 19.687], [1.222, 8.591, 17.899], [0.63, 5.305, 22.014], [4.13, 6.78, 23.399], [4.21, 7.998, 19.752], [9.383, 9.438, 22.292], [9.308, 5.326, 18.693], [7.654, 8.002, 19.616], [9.394, 9.22, 20.08], [2.677, 0.742, 12.868], [9.459, 3.981, 20.213], [9.38, 5.628, 23.832], [0.632, 1.523, 23.402], [5.884, 9.441, 22.296], [5.343, 6.532, 16.846], [5.882, 5.632, 23.828], [3.392, 6.55, 18.664], [0.762, 6.056, 18.838], [5.813, 3.946, 20.15], [7.635, 0.055, 22.004], [5.882, 2.818, 23.776], [9.384, 2.815, 23.784], [2.382, 9.444, 22.293], [2.38, 8.071, 23.765], [0.632, 8.031, 21.812], [7.633, 6.777, 23.401], [0.632, 0.058, 22.006], [9.382, 4.187, 22.31], [7.642, 2.778, 21.823], [5.879, 8.072, 23.771], [7.786, 6.587, 17.93], [4.134, 8.032, 21.813], [2.276, 1.378, 19.702], [4.709, 2.317, 16.267], [4.21, 3.932, 18.14], [9.76, 4.66, 16.845], [5.872, 0.076, 18.359], [9.231, 6.798, 20.007], [7.638, 8.027, 21.815], [4.132, 5.304, 22.016], [7.148, 9.043, 17.855], [4.136, 0.058, 22.009], [5.883, 4.192, 22.306], [2.385, 2.818, 23.776], [8.281, 8.623, 15.051], [7.25, 1.528, 17.884], [7.623, 4.074, 18.38], [0.631, 6.779, 23.398], [9.2, 1.238, 14.696], [5.901, 5.244, 18.355], [9.382, 0.371, 23.822], [4.221, 9.175, 18.129], [7.635, 5.304, 22.015], [2.38, 4.191, 22.305], [4.135, 2.78, 21.819], [7.534, 5.936, 15.157], [2.478, 5.509, 16.209], [2.975, 3.015, 15.785], [4.776, 3.818, 12.107], [5.81, 1.406, 19.955], [4.178, 1.396, 17.973], [3.214, 4.587, 13.632], [1.2, 3.756, 12.266], [0.378, 0.714, 16.521], [5.021, 0.141, 10.839], [6.345, 3.946, 13.626], [3.385, 7.629, 16.548], [8.31, 2.52, 13.071], [9.742, 5.294, 15.034], [5.023, 5.735, 11.297], [9.432, 1.681, 19.192], [9.218, 2.266, 16.886], [1.298, 1.356, 14.092], [8.319, 3.558, 15.098], [2.163, 0.019, 17.81], [6.911, 7.755, 16.234]]}, "run_times": ["melt and quench of 2 cells with the learned potential PET-MAD, 64 runs (165 atoms): 2,067 to 12,737 s each on 4 vCPUs (AMD EPYC, Intel Xeon).", "r²SCAN relaxation in VASP, 128 runs (165 atoms): 1,001 to 4,158 s each on 16 vCPUs (AMD EPYC, Intel Xeon).", "HSE06 single point in VASP, 4 runs (165 atoms): 1,374 to 1,859 s each on 16 vCPUs (AMD EPYC, Intel Xeon)."]}